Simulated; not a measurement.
{"film": "amorphous In–Ga–Sn–Zn oxide (In:Ga:Sn:Zn = 2:1:1:2)", "atoms_in_a_cell": {"In": 20, "Ga": 10, "Sn": 10, "Zn": 20, "O": 85}, "method": "Plane-wave PAW calculations in our DFT code, on periodic amorphous cells of 52 to 72 metal atoms, which a learned potential quenched and r²SCAN relaxed. The other methods are single points there, and the nuclei are at rest. DD-PBE0 has 1/ε∞ of exact exchange, and HISS is a double range-separated hybrid. DD-RSH-CAM has Thomas and Fermi's range here, counting any filled outer d shells, which isn't fitted to ε(q) as the published method's is. In the gaps that share is 0.259 and that range 1.29 Å⁻¹, while for ε∞ DD-PBE0's share is 1.11 over r²SCAN's ε∞ of the cell. The structures are from the one k-point (¼, ¼, ¼), and the levels and masses from a 2×2×2 mesh that includes Γ. Permittivities are by perturbation theory, with the field on a shifted 2×2×2 mesh in r²SCAN, and at that one k-point in DD-PBE0, which lowered a hybrid's ε∞ by 1% in a cell of InGaZnO₄. The middle of the smooth cutoff is at 540 eV, or 510 in the hybrids and 570 in TASK, and the ageing's trials were at 330.", "film's_making": "The film is modelled by 6 cubic and periodic cells of 145 atoms, with no surface and no hydrogen of their own. They're fully oxidised (In at +3, Ga at +3, Sn at +4, Zn at +2), so no cation dopes them, and they have no carriers. A learned potential cooled each from a melt, at 30 K/ps from 1,900 to 700 K, at no pressure. Its cations began mixed at random, and cells so small can't show whether they would separate. 1 more of this film's cells was dropped for beginning to crystallise. r²SCAN relaxed the cells to zero pressure, though a cube keeps a shear stress, mostly of 1 to 2 GPa, and aged them: it put a vacancy (neutral, and +2) or a proton at each O, or a hydride beside each metal atom, relaxed, undid that and relaxed again, and kept forms that were over 0.04 eV lower with no O–O or metal–metal bond. A wider search can still find lower ones. A sputtered or ALD film isn't made so, and its structure may differ.", "definitions": "The gap is from the highest filled level to the lowest empty one. The former is a localised tail state, so it isn't a Tauc gap. An edge's zero is the electrostatic potential within 0.5 Å of the O nuclei, less the free atom's, as a mean. It depends on the PAW datasets, so only changes between films in one method mean anything. Those aren't band offsets, since the zero moves with O's neighbours, as a core level does. The mass is the mean of three at the conduction band's minimum, with no carriers. The ions' part is harmonic and at fixed strain, and one soft mode can raise it greatly, so a film's is its cells' median. A metal atom is bonded to each O within 2.65 Å for In, 2.4 Å for Ga, 2.6 Å for Sn and 2.5 Å for Zn. The number of atoms that a state is spread over is the inverse of the sum of their shares' squares. Bragg strength is the mean of the three largest |⟨exp(ik·r)⟩|², and crystal-like atoms are counted by Steinhardt's q₆, each for the more ordered of the cations and the anions. A cell that passed 0.35 or 25% was dropped.", "known_errors": "The following tests are of the same methods in amorphous In–Ga–Zn oxides, and not in this film. In one cell of InGaZnO₄, Γ alone gave gaps within 0.05 eV (1.1%) of this mesh's in r²SCAN, TASK, HSE06, PBE0, DD-RSH-CAM and G₀W₀, and finer meshes raised r²SCAN's ε∞ by 0.4%. G₀W₀'s gap there, at Γ, was 21% wider from HSE06 than from r²SCAN. Before any ageing, eight cells of InGaZnO₄ that were three times as large had mean gaps at Γ 11 ± 4% narrower in r²SCAN and 7 ± 2% in HSE06 than eight of 168 atoms (with standard errors). So the gap isn't converged in size, probably since a larger cell holds a deeper tail state. In r²SCAN those cells were 1.3 ± 0.8% denser, and their mean bonds 0.1 to 0.2% longer. For ten cells drawn at random across the films, r²SCAN in VASP (at 600 eV, with its own PAW datasets) gave gaps at Γ 1.2 to 2.7% narrower than our DFT code's, and pressures of 0.8 to 1.1 GPa, which our DFT code's stiffnesses turn into 0.8 to 1.2% more volume. With harder datasets, at 750 eV and Γ alone, one of them had −0.6 GPa.", "lab_check": "Measured amorphous oxides with Sn, Si or Mg were compared with the nearest of our films, or with a mean of two. Films with W, Al, Hf or any other added cation weren't checked, nor were any masses, edges or permittivities. Four densities, of In–Si and In–Sn oxides, were 7.2% off in r²SCAN (root mean square), and their changes by 60% of the measured ones, which misses our bars of 5 and 50%. In–Si's three were 5 to 9% too high and In–Sn's 4% too low, but they were measured in different ways. With no bar set, ours were 16 and 21% denser than an ALD Sn–Zn oxide and SnO₂ from solution. The peaks of nine In–O, Sn–O and Zn–O bond lengths were 0.8% off (root mean square), within our bar of 2%. Against six measured gaps of oxides with Sn or Mg, HSE06's were 17 to 45% too narrow (31% on average), which misses our bar of 15%, r²SCAN's 63% and TASK's 36%, while DD-RSH-CAM's were on average 18% too wide. HISS's and DD-PBE0's were 12 and 15% off, either way (root mean squares). No method gave the changes from film to film better than guessing none, though the papers' ways of reading a gap differ by about as much as their films do. A measured gap is an extrapolated onset, which leaves out the tail states that set these.", "cell": 4, "structure_in_r²SCAN": {"cube's_side_Å": 12.1761, "positions_Å": ["In 4.662 7.758 10.129", "In 9.324 0.215 3.663", "In 11.147 10.919 8.221", "In 9.430 5.892 1.435", "In 7.253 5.328 4.078", "In 10.229 8.213 11.059", "In 2.141 2.626 4.351", "In 9.954 2.314 0.430", "In 6.601 10.856 3.825", "In 8.431 3.283 6.129", "In 7.044 0.151 1.079", "In 10.806 3.591 3.985", "In 5.693 11.823 9.725", "In 2.221 10.174 8.839", "In 11.717 10.203 4.517", "In 0.132 0.555 2.499", "In 2.803 12.047 5.619", "In 10.098 6.776 4.791", "In 1.095 5.928 5.514", "In 7.798 0.082 7.174", "Ga 2.023 0.908 12.123", "Ga 6.583 3.742 0.409", "Ga 9.161 0.199 10.505", "Ga 3.381 10.404 11.621", "Ga 6.046 6.685 1.220", "Ga 3.865 2.917 1.742", "Ga 2.693 5.628 9.506", "Ga 11.343 1.255 6.171", "Ga 5.732 7.899 5.250", "Ga 1.295 7.935 11.394", "Sn 2.369 8.734 4.442", "Sn 5.835 5.422 7.629", "Sn 8.884 9.462 5.841", "Sn 3.808 11.675 2.595", "Sn 1.693 1.164 8.407", "Sn 6.699 9.154 11.912", "Sn 7.155 2.597 9.513", "Sn 0.705 6.638 2.405", "Sn 5.662 1.749 4.278", "Sn 7.608 8.154 8.295", "Zn 2.993 4.112 7.111", "Zn 4.998 1.831 7.271", "Zn 10.069 6.417 8.067", "Zn 11.164 5.288 10.832", "Zn 12.110 9.175 1.644", "Zn 8.283 8.683 2.773", "Zn 3.932 2.748 10.115", "Zn 0.963 3.158 10.589", "Zn 0.016 8.203 7.165", "Zn 0.686 3.539 1.330", "Zn 3.547 8.308 1.485", "Zn 10.362 2.858 9.005", "Zn 0.029 4.136 7.575", "Zn 3.988 5.678 3.412", "Zn 3.163 5.332 0.180", "Zn 7.721 5.909 10.661", "Zn 8.146 2.767 2.769", "Zn 9.743 10.579 0.901", "Zn 12.112 11.137 11.108", "Zn 3.531 7.474 7.036", "O 2.654 4.191 10.692", "O 0.218 2.576 8.846", "O 12.008 7.072 10.778", "O 9.261 4.835 4.824", "O 6.287 7.034 11.540", "O 10.357 1.246 2.134", "O 8.304 11.361 5.265", "O 7.747 0.524 9.359", "O 5.785 3.453 8.283", "O 4.675 1.422 2.438", "O 6.456 3.457 3.511", "O 3.938 1.942 5.434", "O 1.564 8.057 1.085", "O 4.099 8.670 5.438", "O 10.993 3.090 6.202", "O 11.260 0.195 4.618", "O 8.798 7.543 6.538", "O 11.287 9.685 12.153", "O 9.603 2.031 10.591", "O 1.618 5.319 8.088", "O 3.802 11.112 10.038", "O 2.282 1.546 10.443", "O 8.605 2.878 8.148", "O 6.457 11.133 11.580", "O 5.751 0.085 7.713", "O 4.544 5.862 9.216", "O 7.401 6.157 8.780", "O 9.175 2.239 4.390", "O 7.170 0.728 3.242", "O 9.464 7.942 9.141", "O 0.498 8.445 3.586", "O 7.575 2.268 0.924", "O 5.601 11.002 1.974", "O 6.424 8.988 9.778", "O 3.244 2.500 8.153", "O 2.348 6.687 3.769", "O 11.508 10.789 2.511", "O 4.751 3.838 0.446", "O 4.489 8.994 12.008", "O 2.164 0.486 3.487", "O 3.429 3.856 3.250", "O 10.865 9.797 6.436", "O 8.605 6.772 3.162", "O 5.616 6.580 3.967", "O 1.693 7.773 6.186", "O 3.370 8.451 8.652", "O 11.715 3.603 11.870", "O 9.909 8.861 4.199", "O 0.324 0.380 0.306", "O 7.181 5.237 1.414", "O 6.815 1.762 5.976", "O 2.759 6.853 10.947", "O 11.394 6.543 6.517", "O 0.371 2.700 3.134", "O 1.732 9.723 11.042", "O 9.456 6.135 11.540", "O 2.862 11.820 7.647", "O 3.114 11.751 0.668", "O 8.666 9.067 12.164", "O 8.971 0.047 0.147", "O 1.522 3.967 5.802", "O 4.235 6.475 1.498", "O 5.547 1.725 10.428", "O 6.975 4.823 6.110", "O 9.767 3.899 1.980", "O 11.841 5.605 3.901", "O 10.789 4.833 8.929", "O 1.522 5.233 1.282", "O 0.643 11.833 9.262", "O 10.139 0.428 7.352", "O 6.618 8.382 1.664", "O 10.284 11.042 10.074", "O 8.017 10.035 7.571", "O 7.095 9.021 4.678", "O 7.301 4.016 10.906", "O 4.098 5.590 6.538", "O 11.124 7.157 1.589", "O 3.210 9.692 2.814", "O 1.563 10.411 5.209", "O 4.740 11.776 4.488", "O 2.262 2.368 1.019", "O 6.001 7.535 7.068", "O 8.450 10.699 2.479", "O 0.313 9.307 8.600", "O 1.040 1.157 6.402"], "greatest_shear_stress_from_being_held_cubic_GPa": 1.6}, "network_in_r²SCAN": {"percent_of_atoms_by_their_number_of_bonds": {"In": {"5": 35, "6": 65}, "Ga": {"4": 100}, "Sn": {"5": 10, "6": 90}, "Zn": {"4": 55, "5": 45}, "O": {"3": 48, "4": 49, "5": 2}}, "bonds'_quartiles_Å": {"In–O": [2.112, 2.171, 2.26], "Ga–O": [1.832, 1.848, 1.875], "Sn–O": [2.038, 2.078, 2.115], "Zn–O": [1.966, 2.022, 2.081]}, "percent_of_linked_polyhedra_that_share": {"a corner": 79, "an edge": 20, "a face": 2}, "radius_of_a_cell's_widest_void_to_the_nuclei_Å": 2.4, "Bragg_strength": 0.25, "percent_of_crystal-like_atoms": 4, "mean_Bader_charges_e": {"In": 1.95, "Ga": 1.92, "Sn": 2.54, "Zn": 1.32, "O": -1.29}}, "edge_states_in_HSE06": {"highest_filled": {"atoms_that_it_is_spread_over": 13, "percent_on": {"In": 2, "Ga": 1, "Sn": 0, "Zn": 13, "O": 84}}, "lowest_empty": {"atoms_that_it_is_spread_over": 128, "percent_on": {"In": 22, "Ga": 5, "Sn": 9, "Zn": 13, "O": 51}}}, "warnings_on_these_values": ["DD-PBE0's ε∞: coarse_field_mesh"], "values": {"gap, in eV": {"r²SCAN": 1.27, "TASK": 2.15, "HSE06": 2.37, "HISS": 3.29, "DD-PBE0": 3.15, "DD-RSH-CAM": 3.93}, "valence edge against a reference at the O atoms, in eV": {"r²SCAN": -10.19, "TASK": -10.68, "HSE06": -11.03, "HISS": -12.03, "DD-PBE0": -11.5, "DD-RSH-CAM": -12.3}, "conduction edge against a reference at the O atoms, in eV": {"r²SCAN": -8.92, "TASK": -8.53, "HSE06": -8.66, "HISS": -8.74, "DD-PBE0": -8.35, "DD-RSH-CAM": -8.37}, "electron's effective mass, in m₀": {"r²SCAN": 0.215, "TASK": 0.268, "HSE06": 0.239}, "optical permittivity ε∞": {"r²SCAN": 4.26, "DD-PBE0": 3.82}, "ions' part of the static permittivity": {"r²SCAN": 9.3}, "density, in g/cm³": {"r²SCAN": 6.3}, "mean In–O bond, in Å": {"r²SCAN": 2.191}, "mean Ga–O bond, in Å": {"r²SCAN": 1.851}, "mean Sn–O bond, in Å": {"r²SCAN": 2.085}, "mean Zn–O bond, in Å": {"r²SCAN": 2.045}, "mean number of bonds of In": {"r²SCAN": 5.65}, "mean number of bonds of Ga": {"r²SCAN": 4.0}, "mean number of bonds of Sn": {"r²SCAN": 5.9}, "mean number of bonds of Zn": {"r²SCAN": 4.45}, "mean number of bonds of O": {"r²SCAN": 3.54}}, "ageing_in_r²SCAN": {"trials": 693, "distinct_lower_forms_found,_summed_over_their_rounds": 8, "lower_forms_taken": 2, "each_cell's_fall_in_energy_eV": [0.53], "like_trials_afterwards_at_random_sites": 24, "falls_of_over_0.04_eV_in_those": []}, "note_on_the_runs": "A run of the ageing, or of its test, holds up to about 50 relaxations, of which only the longest gives the steps and atoms below. A figure in a warning there is one run's.", "run_times": ["anneals by molecular dynamics, and relaxations with a learned potential, and not DFT, 3 runs (145 atoms): 117 to 770 s each on one shared H100.", "r²SCAN relaxation of the atoms and the volume, in our DFT code, 3 runs (145 atoms): 84 to 91 s each on 16 vCPUs (Intel Xeon).", "rough r²SCAN relaxations that age the cell, in our DFT code, 232 runs (144 to 146 atoms): 101 to 1,757 s each on 8 vCPUs (AMD EPYC, Intel Xeon).", "r²SCAN relaxations of the ageing's lower forms, in our DFT code, 2 runs (145 atoms): 33 to 159 s each on 16 vCPUs (AMD EPYC, Intel Xeon).", "permittivities by perturbation theory, in r²SCAN and then DD-PBE0, in our DFT code (145 atoms): 68 s on one H100.", "single points in r²SCAN, TASK, HSE06, HISS, DD-PBE0, DD-RSH-CAM, with the search for lower states, in our DFT code (145 atoms): 154 s on one H100.", "effective masses by perturbation theory, in r²SCAN, TASK and HSE06, in our DFT code (145 atoms): 28 s on one H100.", "r²SCAN relaxations that test the cell's ageing, in our DFT code (146 atoms): 3,060 s on 16 vCPUs (Intel Xeon)."]}